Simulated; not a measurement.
{"formula": "BaSrCaSeO6", "space_group": "F-43m", "property": "Bader charges", "method": {"name": "r²SCAN, with Bader's analysis of the density", "program": "our DFT code", "known_error": "In our tests on over 100 crystals, our DFT code's and VASP's mean charges of an element differed by 0.01 e in the median, and by about 0.3 e at most, in perchlorates, where our DFT code's match a calculation with all the electrons."}, "notes": ["A Bader charge is not an oxidation state: in a salt it's usually smaller, and in an alloy it also counts how the atoms share the space.", "Our own script averages the atoms' charges, and gives any maximum of the density on a bond between two like atoms of a non-metal or metalloid to those atoms.", "The remaining notes are on the crystal's structure and ground state.", "The gap in r²SCAN is typically 20 to 30% too narrow, by our tests."], "caution": "The crystal's structure or ground state is in some doubt; see the notes after the results.", "structure": {"cell": {"a": 8.111}, "sites": [["Ba", "4a", 0, 0, 0], ["Sr", "4b", 0.5, 0.5, 0.5], ["Ca", "4c", 0.25, 0.25, 0.25], ["Se", "4d", 0.75, 0.75, 0.75], ["O", "24g", 0.5273, 0.25, 0.25]], "relaxed_in": "r²SCAN", "starting_structure": "a calculated one from the Materials Project"}, "values": {"mean_charges_e": {"Ba": 1.58, "Sr": 1.65, "Ca": 1.57, "Se": 2.93, "O": -1.29}, "mean_basin_volumes_Å3": {"Ba": 21.4, "Sr": 17.2, "Ca": 10.6, "Se": 6.1, "O": 13.0}}, "ground_state": {"method": "r²SCAN", "program": "our DFT code", "energy_above_hull_meV_per_atom": 10, "magnetic_order": "none"}, "notes_on_the_results": {"notes": ["The remaining notes are on the crystal's structure and ground state.", "Learned potentials relaxed some other structures of this formula and put them higher, and DFT didn't calculate them, so one may still be lower."]}, "run_times": {"this_property": ["Our DFT code, r²SCAN single point with Bader charges (10 atoms, 7×7×7 k-mesh): 10 s on 4 vCPUs (AMD EPYC)."]}}